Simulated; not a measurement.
{"formula": "LuAlO3", "space_group": "Pnma", "property": "Seebeck coefficient against doping and temperature", "of": {"carriers": "holes"}, "method": {"name": "Boltzmann equation at a constant relaxation time, on r²SCAN's bands with spin–orbit coupling", "program": "The DFT code and BoltzTraP2 26.3.1"}, "notes": ["r²SCAN puts lutetium's filled 4f level too high, which may make the holes too heavy. In our tests on 66 wide-gap oxides of Lu, their conductivity mass in r²SCAN was typically 1.5 times that on HSE06's bands, and in 20 it was over twice that.", "BoltzTraP2 interpolated the bands from 87 k-points that symmetry leaves distinct, and misses further points near the edges by about 2 meV.", "Each mass is that of one parabolic band with as many holes and the same conductivity or Seebeck coefficient.", "The values without an axis are for grains of all orientations side by side.", "While one sign of carrier conducts, the coefficient depends on how the relaxation time changes with energy, and not on its length. The second set of values has scattering in proportion to the density of states, which in doped crystals missed measurements by more, nearly always falling short, and sometimes had the wrong sign.", "Doping only moves the Fermi level in the static crystal's bands, which is crude at 10²¹ per cm³. Phonon drag and polarons are left out, and whether the crystal can be so doped or so heated isn't calculated.", "The remaining notes are on the crystal's structure and ground state.", "The gap in r²SCAN is typically 20 to 30% too narrow, by our tests."], "caution": "Some of these results are doubtful; see the notes after them.", "values": {"net_doping_per_cm3": [1e+18, 1e+19, 1e+20, 1e+21], "seebeck_coefficient_microvolt_per_K": {"300 K": [764, 566, 372, 196], "600 K": [863, 665, 467, 271], "900 K": [909, 710, 512, 314]}, "seebeck_coefficient_with_scattering_by_density_of_states_microvolt_per_K": {"300 K": [609, 411, 218, 58], "600 K": [757, 559, 362, 171], "900 K": [829, 631, 432, 238]}, "seebeck_coefficient_by_axis_microvolt_per_K": {"a": {"300 K": [782, 583, 387, 200], "600 K": [853, 655, 457, 259], "900 K": [890, 692, 494, 295]}, "b": {"300 K": [726, 528, 337, 179], "600 K": [861, 663, 465, 273], "900 K": [916, 717, 519, 323]}, "c": {"300 K": [783, 585, 389, 205], "600 K": [879, 680, 482, 287], "900 K": [925, 726, 528, 331]}}, "conductivity_over_relaxation_time_1e18_per_ohm_m_s": {"300 K": [0.0043, 0.043, 0.41, 3.4], "600 K": [0.002, 0.02, 0.2, 1.9], "900 K": [0.0014, 0.014, 0.14, 1.3]}, "conductivity_over_relaxation_time_by_axis_1e18_per_ohm_m_s": {"a": {"300 K": [0.0053, 0.053, 0.52, 4.7], "600 K": [0.0026, 0.026, 0.26, 2.4], "900 K": [0.0016, 0.016, 0.16, 1.5]}, "b": {"300 K": [0.0042, 0.041, 0.39, 2.8], "600 K": [0.0017, 0.017, 0.17, 1.6], "900 K": [0.0012, 0.012, 0.12, 1.1]}, "c": {"300 K": [0.0033, 0.033, 0.32, 2.9], "600 K": [0.0018, 0.018, 0.18, 1.7], "900 K": [0.0013, 0.013, 0.13, 1.3]}}, "fermi_level_below_the_valence_band_top_eV": {"300 K": [-0.15, -0.1, -0.03, 0.03], "600 K": [-0.4, -0.28, -0.16, -0.04], "900 K": [-0.67, -0.49, -0.31, -0.13]}, "conductivity_mass_in_electron_masses": {"300 K": [6.6, 6.6, 6.8, 8.2], "600 K": [14, 14, 14, 15], "900 K": [21, 21, 21, 22]}, "seebeck_mass_in_electron_masses": {"300 K": [8.1, 8.1, 8.3, 9.3], "600 K": [8.7, 8.8, 8.7, 8.7], "900 K": [8.3, 8.3, 8.3, 8.2]}, "highest_power_factor_over_relaxation_time_1e10_W_per_m_K2_s": {"300 K": 13, "600 K": 14, "900 K": 13}, "doping_at_that_power_factor_per_cm3": {"300 K": 1e+21, "600 K": 1e+21, "900 K": 1e+21}, "seebeck_coefficient_at_that_power_factor_microvolt_per_K": {"300 K": 196, "600 K": 271, "900 K": 314}, "gap_of_these_bands_eV": 6.72}, "structure": {"cell": {"a": 5.33, "b": 7.307, "c": 5.094}, "sites": [["Lu", "4c", 0.0632, 0.25, 0.484], ["Al", "4a", 0, 0, 0], ["O", "4c", 0.471, 0.25, 0.5971], ["O", "8d", 0.2007, 0.5504, 0.6992]], "relaxed_in": "r²SCAN", "starting_structure": "a calculated one from the Materials Project"}, "ground_state": {"method": "r²SCAN", "program": "dft", "energy_above_hull_meV_per_atom": 8, "magnetic_order": "none"}, "notes_on_the_results": {"notes": ["The holes are so heavy that they may hop rather than move in bands, which the calculation assumes.", "The bands have a gap of 6.72 eV, against a gap of 6.77 eV without spin–orbit coupling.", "Within 0.3 eV of their top, the valence bands have maxima at Γ (one valley), at the zone-boundary point k = (0, 0, 0.5) (one valley, shared by 2 bands, 0.04 eV lower), at Γ (one valley, 0.04 eV lower), at the zone-boundary point k = (0.5, 0, 0.5) (one valley, shared by 2 bands, 0.08 eV lower) and further off at other points. Here k is in the reciprocal axes of the conventional cell. Valleys with a barrier of under 15 meV between them count as one.", "The highest power factor is sought among the dopings of 10¹⁷ to 10²¹ per cm³ that give the coefficient the carriers' own sign, and leave the Fermi level within 0.5 eV of the gap. At 300, 600 and 900 K it is still rising at one of those limits.", "The remaining notes are on the crystal's structure and ground state.", "Learned potentials relaxed some other structures of this formula and put them higher, and DFT didn't calculate them, so one may still be lower."], "on_the_method": {"known_error": "In our only tests with gaps over 1 eV in r²SCAN, on three oxides and TiCoSb, whose gaps reach 2.2 eV, it fell short of all 14 measured coefficients, typically by a third."}}, "run_times": {"this_property": ["r²SCAN+SOC single point with band energies, 3 runs (20 atoms, 54 k-points): from 10 s (bands at 4 k-points) to 26 s (bands at 62 k-points) on 16 vCPUs (AMD EPYC), summing to 60 s.", "BoltzTraP2, band interpolation and Boltzmann transport (20 atoms, 34 bands, 87 irreducible k-points): 9 s on 4 vCPUs (AMD EPYC).", "BoltzTraP2, band interpolation and search for valleys (20 atoms, 34 bands, 87 irreducible k-points): 2 s on 4 vCPUs (AMD EPYC).", "Together these used 17 vCPU-minutes."]}}